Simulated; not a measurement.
{"formula": "Mn2VF6", "space_group": "P4_2/mnm", "property": "vacancy", "of": {"defect": "Mn vacancy", "charge": 0}, "method": {"name": "r²SCAN+U (U = 1.7 eV on Mn and 1 eV on V) supercell, relaxed in a fixed cell", "program": "dft", "known_error": ""}, "notes": ["It is in an antiferromagnetic supercell of 90 atoms that repeats every 10.9 Å.", "With a U, the energy of elemental Mn has a shift that is fitted to measured formation enthalpies.", "In the compound the chemical potential of Mn is at most its element's, and wherever it is lower, the vacancy costs less by as much.", "Only the neutral defect was calculated, though in a crystal with a gap a charged one may cost less.", "The remaining notes are on the crystal's structure and ground state.", "In our tests on five chlorides and bromides, the gap in r²SCAN with a U was up to 1.5 eV too narrow. We have tested no fluoride, whose gap may be several eV too narrow.", "r²SCAN+U can choose the wrong magnetic order, or give one to a crystal that really has none."], "values": {"formation_energy_with_its_atom_put_in_its_element_eV": 2.37, "element_as": "Mn's fitted energy", "change_of_net_moment_muB": null}, "structure": {"cell": {"a": 4.859, "c": 9.896}, "sites": [["Mn", "4e", 0, 0, 0.3339], ["V", "2a", 0, 0, 0], ["F", "4f", 0.3031, 0.3031, 0], ["F", "8j", 0.3069, 0.3069, 0.3354]], "relaxed_in": "r²SCAN+U (U = 1.7 eV on Mn and 1 eV on V)", "starting_structure": "a calculated one from the Alexandria database"}, "ground_state": {"method": "r²SCAN+U", "program": "dft", "energy_above_hull_meV_per_atom": 2, "magnetic_order": "antiferromagnetic"}, "notes_on_the_results": {"notes": ["Relaxing moves the nearest atoms: 6 F by 0.12 to 0.33 Å outwards. The distances that shorten by 0.4 Å or more, to under 3.6 Å, are 2 F–F from 3.26 to 2.85 Å.", "It has a net moment of 4.64 μB. This cell's electrons don't divide between the spins in whole numbers, as a lone defect's would, so its moment is unsure. The crystal's gap in r²SCAN+U is 2.01 eV, and the vacancy leaves 2.0 empty states about 0.1 eV above the valence band. Its filled levels lie up to about 0.1 eV above the valence band.", "If Mn's charge in the crystal is +2, as was assumed, its vacancy leaves two holes. A U can hold them on single atoms, so relaxations were started with them on chosen atoms, and with none chosen. In the lowest, they go partly to 1 V at 3.3 Å and 3 V at 3.8 Å from the empty site. The moment within those atoms' spheres is 1.7 to 2.0 μB, against 2.3 in the crystal. Of the three starts, one ended in that state. The start on 1 V at 3.3 Å and 1 V at 3.8 Å ended with them partly on 1 V at 3.3 Å and 4 V at 3.8 Å, at about the same energy. The start on 1 V at 3.3 Å and 1 V at 5.9 Å ended with them partly on 1 V at 3.3 Å and 4 V at 3.8 Å, 0.05 eV higher. No start put a lone hole on a single anion. Other placements may be lower.", "A learned potential (PET-OMat) gave DFT its first guess, and found no other low minimum by pushing the atoms around this vacancy. Four further starting structures for DFT had a new bond between two of the vacancy's anions, or one anion moved into the empty site. Those gave no clearly lower form."]}, "run_times": {"this_property": ["The learned potential PET-OMat, relaxations of a supercell with a vacancy (89 atoms, 1 defect position): 68 s on 16 vCPUs (AMD EPYC).", "r²SCAN+U single point, 6 runs (89 atoms, spin-polarised): from 2.2 min to 5.5 min (both of those: 8 k-points) on 16 vCPUs (Intel Xeon), summing to 18 min.", "r²SCAN+U single point, 2 runs (18 atoms, spin-polarised): 12 s (40 k-points) and 22 s (90 k-points) on 4 vCPUs (AMD EPYC).", "r²SCAN+U relaxation in a fixed cell, 16 runs (8 k-points, spin-polarised): from 3.5 min (89 atoms, 6 steps) to 14 min (89 atoms, 21 steps) on 16 vCPUs (Intel Xeon), summing to 2.3 h.", "Together these used 42 vCPU-hours.", "Its runs, timed or not, include those on the perfect crystal, but not any shared ones behind its element's energy."]}}